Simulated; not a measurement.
{"subject": "Diffusion of Mg along the Σ5 (310)[001] symmetric tilt boundary of Rh (fcc)", "series": ["Solutes and the host's own atoms diffusing along the Σ5 (310)[001] symmetric tilt boundary of Rh (fcc), in which the moving element changes", "Diffusion of Mg along grain boundaries of Rh (fcc), in which the boundary changes", "Diffusion of Mg along the Σ5 (310)[001] symmetric tilt boundary of metals, in which the host changes"], "method": "Plane-wave PAW r²SCAN, at a cutoff of 450 eV, with no spin–orbit coupling, zero-point energy, tunnelling or entropy. The periodic cell has 152 sites and one defect, 9.7 Å from its images. Its size is fixed, as are the atoms at its second boundary, 11.8 Å away. The perfect crystal's cell has 108 sites, and meshes that are about as dense. A learned potential proposed the defect's forms and the hops between them, some of several atoms at once, within about 4.5 Å of the boundary. An optimiser of ours then relaxed on r²SCAN's forces the forms that might be lowest, and the forms and saddles of the lowest routes, aiming at 0.03 eV/Å, on 4 k-points and with a Gaussian smearing of 0.25 eV. Those runs had no spin. It passed by those of the host's hops that the potential, corrected by the case's DFT results, put about 0.3 eV or more under their route's top. Hops in which atoms pass from site to site in a ring round the cell were left out. Each relaxed hop was traced from end to end, in steps that move no atom by more than about 1 Å, so a short one may have no points but its ends and its top. No frequencies were calculated. Each energy is a single point on 28 k-points, with a search for lower electronic states, extrapolated from a smearing of 0.15 eV. There the program solves a few k-points and interpolates to the rest, and the search's trials take a coarser mesh. The other methods are such single points on r²SCAN's deciding structures, on 28 k-points, scaled to their own volume of Rh: PBEsol (360 eV, lengths × 0.9943) and RPBE (360 eV, lengths × 1.0142). Lengths, charges and moments are r²SCAN's. A route is a chain of hops that carries Mg on without end, at least partly along the named direction, and its migration barrier is its highest point over that defect's lowest form. A guest and its vacancy or extra atom travel together, within about half the cell's width, so routes on which they part are left out. Each activation energy counts from the lowest state in its own cell, so where the boundary binds the mover it can have a higher one than the crystal and still carry more. An activation energy adds the cost of forming that defect from the lowest state of Mg in the same cell, with the host's atoms taken from or given to the perfect crystal.", "known_errors": "In random cases without a gap, a second search, twice as hard and on another potential, changed the easiest direction's value by 0.03 eV on average (2% of the mean value), and by over 0.1 eV in 4 of 32, and the other direction's by 0.02 eV on average (1% of the mean value), and by over 0.1 eV in 3 of 32. In tests, mostly of metals' grain boundaries, a new search in a cell of about twice the area changed the easiest direction's value by 0.15 eV on average (8% of the mean value), and by over 0.1 eV in 7 of 12, and the other direction's by 0.13 eV on average (6% of the mean value), and by over 0.1 eV in 3 of 11. One ordered boundary or interface at 0 K isn't a real one, which is more disordered and has many routes.", "lab_check": "This sort missed its lab check, of activation energies in metals. Differences between guests in one metal were off by 0.41 eV, or 148% of their measured size. Differences between metals' self-diffusion were off by 0.50 eV, or 54% of their measured size. Most guests' measurements are of the triple product, which includes segregation, and were compared with the route's top over the guest in the perfect crystal. The median of three of our higher-energy boundaries stood for a polycrystal. Each was taken in its easiest direction, though a real polycrystal needs the harder ones too.", "clean_boundary": {"method": "r²SCAN", "crystal": "fcc", "sigma": 5, "disorientation_deg": 36.87, "energy_J_m2": 1.458, "excess_volume_A": 0.35, "work_of_separation_J_m2": 4.14, "roomiest_hole_radius_A": 2.08, "roomiest_hole_radius_in_the_bulk_A": 1.9, "repeat_in_coincidence_cells": 1, "found_by": "A search of 3,467 trials on interatomic potentials, ranked by the learned PET-MAD, varied the grains' slide, the boundary's number of atoms and its repeat, at the crystal's composition. r²SCAN relaxed the lowest candidates, and this is the lowest of those that ended soundly, or the simplest that ties with it."}, "doubts": ["Some of these results are doubtful; see the notes after them."], "in_the_perfect_crystal": [{"defect": "Mg on a site", "searched": {"PET-MAD": {"starts": 5, "forms": 1}, "r²SCAN": {"forms": 1}}, "forms": [{"form": "A", "Mg": {"neighbours_A": {"Rh": [2.7, 2.7, 2.7, 2.7, 2.7, 2.7, 2.7, 2.7, 2.7, 2.7, 2.7, 2.7]}, "next_atom_beyond_those_A": 3.78, "Voronoi_volume_A3": 14.0, "from_the_nearest_Rh_site_A": 0.0, "Bader_charge_e": 1.62}, "over_the_lowest_form_eV": {"r²SCAN": 0.0}}], "lowest_form_over_the_lowest_state_of_Mg_here_eV": {"r²SCAN": 0.0, "PBEsol": 0.0, "RPBE": 0.0}}, {"defect": "Mg in place of Rh, with one Rh vacancy", "searched": {"PET-MAD": {"starts": 20, "forms": 7, "paths": 19}, "r²SCAN": {"forms": 6, "paths": 2, "further_tops_looked_at": 5}}, "forms": [{"form": "A", "Mg": {"neighbours_A": {"Rh": [2.69, 2.69, 2.69, 2.69, 2.71, 2.71, 2.72, 2.72, 2.72, 2.72, 2.73, 2.76]}, "next_atom_beyond_those_A": 3.75, "Voronoi_volume_A3": 14.1, "from_the_nearest_Rh_site_A": 0.04, "Bader_charge_e": 1.62}, "emptiest_Rh_site_before_it_was_emptied": {"neighbours_A": {"Rh": [2.69, 2.69, 2.69, 2.69, 2.69, 2.69, 2.69, 2.69, 2.69, 2.69, 2.69, 2.69]}, "next_atom_beyond_those_A": 3.8, "Voronoi_volume_A3": 13.7}, "nearest_atom_to_that_site_now_A": 2.61, "Mg_to_that_A": 5.33, "over_the_lowest_form_eV": {"r²SCAN": 0.0}}, {"form": "B", "Mg": {"neighbours_A": {"Rh": [2.66, 2.66, 2.66, 2.66, 2.69, 2.69, 2.76, 2.76, 2.76, 2.76, 2.82]}, "next_atom_beyond_those_A": 3.65, "Voronoi_volume_A3": 15.4, "from_the_nearest_Rh_site_A": 0.14, "Bader_charge_e": 1.61}, "emptiest_Rh_site_before_it_was_emptied": {"neighbours_A": {"Rh": [2.69, 2.69, 2.69, 2.69, 2.69, 2.69, 2.69, 2.69, 2.69, 2.69, 2.69, 2.69]}, "next_atom_beyond_those_A": 3.8, "Voronoi_volume_A3": 13.7}, "nearest_atom_to_that_site_now_A": 2.55, "Mg_to_that_A": 2.55, "over_the_lowest_form_eV": {"r²SCAN": 0.04}}, {"form": "C", "Mg": {"neighbours_A": {"Rh": [2.7, 2.7, 2.7, 2.7, 2.7, 2.7, 2.7, 2.7, 2.7, 2.7, 2.71, 2.71]}, "next_atom_beyond_those_A": 3.78, "Voronoi_volume_A3": 14.0, "from_the_nearest_Rh_site_A": 0.0, "Bader_charge_e": 1.62}, "emptiest_Rh_site_before_it_was_emptied": {"neighbours_A": {"Rh": [2.69, 2.69, 2.69, 2.69, 2.69, 2.69, 2.69, 2.69, 2.69, 2.69, 2.69, 2.69]}, "next_atom_beyond_those_A": 3.8, "Voronoi_volume_A3": 13.7}, "nearest_atom_to_that_site_now_A": 2.64, "Mg_to_that_A": 6.58, "over_the_lowest_form_eV": {"r²SCAN": 0.08}}, {"form": "D", "Mg": {"neighbours_A": {"Rh": [2.69, 2.69, 2.7, 2.7, 2.7, 2.71, 2.71, 2.71, 2.71, 2.71, 2.72, 2.72]}, "next_atom_beyond_those_A": 3.78, "Voronoi_volume_A3": 14.0, "from_the_nearest_Rh_site_A": 0.01, "Bader_charge_e": 1.61}, "emptiest_Rh_site_before_it_was_emptied": {"neighbours_A": {"Rh": [2.69, 2.69, 2.69, 2.69, 2.69, 2.69, 2.69, 2.69, 2.69, 2.69, 2.69, 2.69]}, "next_atom_beyond_those_A": 3.8, "Voronoi_volume_A3": 13.7}, "nearest_atom_to_that_site_now_A": 2.63, "Mg_to_that_A": 4.65, "over_the_lowest_form_eV": {"r²SCAN": 0.08}}], "lowest_form_over_the_lowest_state_of_Mg_here_eV": {"r²SCAN": 1.74, "PBEsol": 1.97, "RPBE": 1.64}, "main_hops": [{"hop": 1, "between_forms": ["B", "B"], "atoms_that_move_A": [["Mg", 2.4]], "Mg_at_the_top": {"neighbours_A": {"Rh": [2.46, 2.46, 2.46, 2.47]}, "next_atom_beyond_those_A": 2.95, "Voronoi_volume_A3": 17.4, "Bader_charge_e": 1.6}, "top_over_its_two_ends_eV": {"r²SCAN": [0.67, 0.67]}, "top_over_the_lowest_form_eV": {"r²SCAN": 0.71}}, {"hop": 2, "between_forms": ["B", "D"], "atoms_that_move_A": [["Rh", 2.59]], "Rh_at_the_top": {"neighbours_A": {"Rh": [2.46, 2.46, 2.47, 2.47, 2.87, 2.91, 2.93, 2.93]}, "next_atom_beyond_those_A": 3.41, "Voronoi_volume_A3": 17.2, "Bader_charge_e": 0.05}, "top_over_its_two_ends_eV": {"r²SCAN": [1.81, 1.77]}, "top_over_the_lowest_form_eV": {"r²SCAN": 1.85}}], "lowest_route_in_any_direction": {"hops_in_a_repeat": 7, "repeat_A": 2.69, "highest_hop": 2, "migration_barrier_eV": {"r²SCAN": 1.85, "PBEsol": 1.95, "RPBE": 1.68}}}, {"defect": "Mg as an interstitial, or on a site beside an interstitial Rh atom", "not_calculated": "The learned potential put this defect's forms, and any routes that it found, over 1 eV above another's."}], "at_the_boundary": [{"defect": "Mg on a site", "searched": {"PET-MAD": {"starts": 23, "forms": 7}, "r²SCAN": {"forms": 2}}, "forms": [{"form": "A", "Mg": {"height_A": 0.73, "neighbours_A": {"Rh": [2.7, 2.7, 2.72, 2.72, 2.84, 2.88, 2.88, 2.9, 2.9, 3.0, 3.05, 3.29, 3.29, 3.33]}, "next_atom_beyond_those_A": 3.58, "Voronoi_volume_A3": 16.8, "from_the_nearest_Rh_site_A": 0.29, "Bader_charge_e": 1.62}, "over_the_lowest_form_eV": {"r²SCAN": 0.0}}], "lowest_form_over_the_lowest_state_of_Mg_here_eV": {"r²SCAN": 0.0, "PBEsol": 0.0, "RPBE": 0.0}}, {"defect": "Mg in place of Rh, with one Rh vacancy", "searched": {"PET-MAD": {"starts": 167, "forms": 155, "paths": 538}, "r²SCAN": {"forms": 25, "paths": 20, "further_tops_looked_at": 18}}, "forms": [{"form": "A", "Mg": {"height_A": 0.57, "neighbours_A": {"Rh": [2.68, 2.69, 2.73, 2.85, 2.86, 2.87, 2.99, 3.0, 3.06, 3.08, 3.14, 3.28]}, "next_atom_beyond_those_A": 3.37, "Voronoi_volume_A3": 18.1, "from_the_nearest_Rh_site_A": 0.47, "Bader_charge_e": 1.61}, "emptiest_Rh_site_before_it_was_emptied": {"height_A": 0.58, "neighbours_A": {"Rh": [2.45, 2.59, 2.59, 2.6, 2.61, 2.7, 2.7, 2.72, 2.72]}, "next_atom_beyond_those_A": 3.22, "Voronoi_volume_A3": 14.4}, "nearest_atom_to_that_site_now_A": 2.31, "Mg_to_that_A": 2.32, "over_the_lowest_form_eV": {"r²SCAN": 0.0}}, {"form": "B", "Mg": {"height_A": 0.12, "neighbours_A": {"Rh": [2.67, 2.67, 2.72, 2.81, 2.81, 3.01, 3.01, 3.08, 3.13, 3.29, 3.33]}, "next_atom_beyond_those_A": 3.55, "Voronoi_volume_A3": 19.0, "from_the_nearest_Rh_site_A": 0.75, "Bader_charge_e": 1.6}, "emptiest_Rh_site_before_it_was_emptied": {"height_A": 1.77, "neighbours_A": {"Rh": [2.45, 2.6, 2.63, 2.63, 2.64, 2.64, 2.67, 2.67, 2.72, 2.72]}, "next_atom_beyond_those_A": 3.56, "Voronoi_volume_A3": 14.3}, "nearest_atom_to_that_site_now_A": 1.71, "Mg_to_that_A": 1.71, "over_the_lowest_form_eV": {"r²SCAN": 0.04}}, {"form": "C", "Mg": {"height_A": 0.64, "neighbours_A": {"Rh": [2.66, 2.7, 2.73, 2.82, 2.82, 2.91, 2.97, 3.0, 3.04, 3.09, 3.12, 3.15, 3.26]}, "next_atom_beyond_those_A": 3.57, "Voronoi_volume_A3": 17.9, "from_the_nearest_Rh_site_A": 0.49, "Bader_charge_e": 1.61}, "emptiest_Rh_site_before_it_was_emptied": {"height_A": 0.58, "neighbours_A": {"Rh": [2.45, 2.59, 2.59, 2.6, 2.61, 2.7, 2.7, 2.72, 2.72]}, "next_atom_beyond_those_A": 3.22, "Voronoi_volume_A3": 14.4}, "nearest_atom_to_that_site_now_A": 2.29, "Mg_to_that_A": 2.37, "over_the_lowest_form_eV": {"r²SCAN": 0.04}}, {"form": "D", "Mg": {"height_A": 0.93, "neighbours_A": {"Rh": [2.62, 2.74, 2.75, 2.83, 2.94, 3.05, 3.05, 3.13, 3.19, 3.21]}, "next_atom_beyond_those_A": 3.45, "Voronoi_volume_A3": 19.6, "from_the_nearest_Rh_site_A": 0.9, "Bader_charge_e": 1.6}, "emptiest_Rh_site_before_it_was_emptied": {"height_A": 0.58, "neighbours_A": {"Rh": [2.45, 2.59, 2.59, 2.6, 2.61, 2.7, 2.7, 2.72, 2.72]}, "next_atom_beyond_those_A": 3.22, "Voronoi_volume_A3": 14.4}, "nearest_atom_to_that_site_now_A": 1.58, "Mg_to_that_A": 1.58, "host_atoms_well_off_their_sites": 1, "over_the_lowest_form_eV": {"r²SCAN": 0.11}}, {"form": "E", "Mg": {"height_A": 0.48, "neighbours_A": {"Rh": [2.44, 2.57, 2.62, 2.69, 2.72, 2.76, 2.77, 2.84, 2.86, 3.18, 3.22]}, "next_atom_beyond_those_A": 3.69, "Voronoi_volume_A3": 15.5, "from_the_nearest_Rh_site_A": 0.18, "Bader_charge_e": 1.59}, "emptiest_Rh_site_before_it_was_emptied": {"height_A": 0.58, "neighbours_A": {"Rh": [2.45, 2.59, 2.59, 2.6, 2.61, 2.7, 2.7, 2.72, 2.72]}, "next_atom_beyond_those_A": 3.22, "Voronoi_volume_A3": 14.4}, "nearest_atom_to_that_site_now_A": 2.02, "Mg_to_that_A": 4.82, "host_atoms_well_off_their_sites": 1, "over_the_lowest_form_eV": {"r²SCAN": 0.75}}, {"form": "F", "Mg": {"height_A": 1.77, "neighbours_A": {"Rh": [2.44, 2.59, 2.62, 2.62, 2.62, 2.69, 2.75, 2.76, 2.99, 2.99]}, "next_atom_beyond_those_A": 3.61, "Voronoi_volume_A3": 15.5, "from_the_nearest_Rh_site_A": 0.13, "Bader_charge_e": 1.59}, "emptiest_Rh_site_before_it_was_emptied": {"height_A": 0.58, "neighbours_A": {"Rh": [2.45, 2.59, 2.59, 2.6, 2.61, 2.7, 2.7, 2.72, 2.72]}, "next_atom_beyond_those_A": 3.22, "Voronoi_volume_A3": 14.4}, "nearest_atom_to_that_site_now_A": 2.22, "Mg_to_that_A": 3.76, "over_the_lowest_form_eV": {"r²SCAN": 0.78}}, {"form": "G", "Mg": {"height_A": 1.74, "neighbours_A": {"Rh": [2.47, 2.6, 2.62, 2.65, 2.67, 2.69, 2.7, 2.79, 2.81]}, "next_atom_beyond_those_A": 3.45, "Voronoi_volume_A3": 16.4, "from_the_nearest_Rh_site_A": 0.14, "Bader_charge_e": 1.59}, "emptiest_Rh_site_before_it_was_emptied": {"height_A": 0.99, "neighbours_A": {"Rh": [2.7, 2.7, 2.72, 2.72, 2.72, 2.72, 2.73, 2.73, 2.73, 2.77]}, "next_atom_beyond_those_A": 3.31, "Voronoi_volume_A3": 16.0}, "nearest_atom_to_that_site_now_A": 2.6, "Mg_to_that_A": 2.6, "over_the_lowest_form_eV": {"r²SCAN": 0.82}}], "main_hops": [{"hop": 1, "between_forms": ["B", "E"], "atoms_that_move_A": [["Rh", 2.51], ["Rh", 2.39]], "Rh_at_the_top": {"height_A": 1.73, "neighbours_A": {"Rh": [2.47, 2.48, 2.56, 2.61, 2.71, 2.79, 2.98, 3.04], "Mg": [2.5]}, "next_atom_beyond_those_A": 3.14, "Voronoi_volume_A3": 15.1, "Bader_charge_e": -0.29}, "top_over_its_two_ends_eV": {"r²SCAN": [1.1, 0.38]}, "top_over_the_lowest_form_eV": {"r²SCAN": 1.13}}, {"hop": 2, "between_forms": ["E", "C"], "atoms_that_move_A": [["Rh", 2.66], ["Mg", 2.51], ["Rh", 0.91]], "Mg_at_the_top": {"height_A": 0.58, "neighbours_A": {"Rh": [2.53, 2.53, 2.56, 2.66, 2.69, 2.76, 2.94, 2.98]}, "next_atom_beyond_those_A": 3.17, "Voronoi_volume_A3": 16.8, "Bader_charge_e": 1.59}, "top_over_its_two_ends_eV": {"r²SCAN": [0.39, 1.1]}, "top_over_the_lowest_form_eV": {"r²SCAN": 1.14}}, {"hop": 3, "between_forms": ["G", "F"], "atoms_that_move_A": [["Rh", 2.15]], "Rh_at_the_top": {"height_A": 0.57, "neighbours_A": {"Rh": [2.45, 2.52, 2.52, 2.67, 2.68, 2.77]}, "next_atom_beyond_those_A": 3.1, "Voronoi_volume_A3": 17.9, "Bader_charge_e": -0.03}, "top_over_its_two_ends_eV": {"r²SCAN": [0.52, 0.56]}, "top_over_the_lowest_form_eV": {"r²SCAN": 1.34}}], "lowest_route_along_[001]": {"hops_in_a_repeat": 6, "repeat_A": {"[001]": 3.8, "[1-30]": 0.0}, "highest_hop": 2, "migration_barrier_eV": {"r²SCAN": 1.14, "PBEsol": 1.29, "RPBE": 1.1}}, "lowest_route_along_[1-30]": {"hops_in_a_repeat": 20, "repeat_A": {"[001]": 0.0, "[1-30]": 6.01}, "highest_hop": 3, "migration_barrier_eV": {"r²SCAN": 1.34, "PBEsol": 1.52, "RPBE": 1.29}}}, {"defect": "Mg as an interstitial, or on a site beside an interstitial Rh atom", "searched": {"PET-MAD": {"starts": 141, "forms": 77, "paths": 1710}, "r²SCAN": {"forms": 12, "paths": 6, "further_tops_looked_at": 12}}, "forms": [{"form": "A", "Mg": {"height_A": 2.54, "neighbours_A": {"Rh": [2.73, 2.74, 2.75, 2.81, 2.81, 2.81, 2.81, 2.9, 2.94, 2.94, 3.01, 3.14, 3.14]}, "next_atom_beyond_those_A": 3.66, "Voronoi_volume_A3": 16.7, "from_the_nearest_Rh_site_A": 0.36, "Bader_charge_e": 1.62}, "Rh_atom_farthest_off_a_site": {"height_A": 1.18, "neighbours_A": {"Rh": [2.44, 2.49, 2.52, 2.55, 2.58, 2.72, 2.72, 2.76, 3.04], "Mg": [2.81]}, "next_atom_beyond_those_A": 3.32, "Voronoi_volume_A3": 14.4, "from_the_nearest_Rh_site_A": 1.51}, "Mg_to_that_A": 2.81, "host_atoms_well_off_their_sites": 4, "over_the_lowest_form_eV": {"r²SCAN": 0.0}}, {"form": "B", "Mg": {"height_A": 0.66, "neighbours_A": {"Rh": [2.7, 2.72, 2.75, 2.82, 2.82, 2.88, 2.9, 2.94, 3.0, 3.02, 3.14, 3.14, 3.22, 3.28]}, "next_atom_beyond_those_A": 3.63, "Voronoi_volume_A3": 17.2, "from_the_nearest_Rh_site_A": 0.39, "Bader_charge_e": 1.62}, "Rh_atom_farthest_off_a_site": {"height_A": 1.24, "neighbours_A": {"Rh": [2.46, 2.47, 2.49, 2.53, 2.6, 2.67, 2.68, 2.81, 2.86, 3.03]}, "next_atom_beyond_those_A": 3.44, "Voronoi_volume_A3": 14.3, "from_the_nearest_Rh_site_A": 1.48}, "Mg_to_that_A": 4.74, "host_atoms_well_off_their_sites": 4, "over_the_lowest_form_eV": {"r²SCAN": 0.06}}, {"form": "C", "Mg": {"height_A": 0.61, "neighbours_A": {"Rh": [2.57, 2.61, 2.61, 2.7, 2.84, 2.84, 2.95, 2.95, 3.01, 3.03, 3.12, 3.12, 3.14, 3.14, 3.26]}, "next_atom_beyond_those_A": 3.85, "Voronoi_volume_A3": 16.0, "from_the_nearest_Rh_site_A": 0.57, "Bader_charge_e": 1.62}, "Rh_atom_farthest_off_a_site": {"height_A": 0.21, "neighbours_A": {"Rh": [2.37, 2.51, 2.51, 2.57, 2.57, 2.59, 2.79, 2.79, 2.84], "Mg": [2.57]}, "next_atom_beyond_those_A": 3.43, "Voronoi_volume_A3": 13.4, "from_the_nearest_Rh_site_A": 1.5}, "Mg_to_that_A": 2.57, "host_atoms_well_off_their_sites": 2, "over_the_lowest_form_eV": {"r²SCAN": 0.27}}, {"form": "D", "Mg": {"height_A": 1.24, "neighbours_A": {"Rh": [2.46, 2.49, 2.51, 2.56, 2.64, 2.72, 2.76, 2.84, 2.87]}, "next_atom_beyond_those_A": 3.1, "Voronoi_volume_A3": 14.8, "from_the_nearest_Rh_site_A": 1.46, "Bader_charge_e": 1.59}, "Rh_atom_farthest_off_a_site": {"height_A": 1.19, "neighbours_A": {"Rh": [2.44, 2.49, 2.51, 2.52, 2.59, 2.75, 2.75, 2.91, 3.05], "Mg": [2.72]}, "next_atom_beyond_those_A": 3.35, "Voronoi_volume_A3": 14.5, "from_the_nearest_Rh_site_A": 1.52}, "Mg_to_that_A": 2.72, "host_atoms_well_off_their_sites": 3, "over_the_lowest_form_eV": {"r²SCAN": 0.41}}, {"form": "E", "Mg": {"height_A": 0.84, "neighbours_A": {"Rh": [2.4, 2.4, 2.48, 2.51, 2.54, 2.54, 2.54, 2.68]}, "next_atom_beyond_those_A": 3.07, "Voronoi_volume_A3": 13.3, "from_the_nearest_Rh_site_A": 1.63, "Bader_charge_e": 1.58}, "host_atoms_well_off_their_sites": 1, "over_the_lowest_form_eV": {"r²SCAN": 0.48}}, {"form": "F", "Mg": {"height_A": 1.8, "neighbours_A": {"Rh": [2.56, 2.56, 2.64, 2.64, 2.64, 2.66, 2.73, 2.73, 2.75, 2.75, 2.78, 2.78]}, "next_atom_beyond_those_A": 3.65, "Voronoi_volume_A3": 13.7, "from_the_nearest_Rh_site_A": 0.04, "Bader_charge_e": 1.61}, "Rh_atom_farthest_off_a_site": {"height_A": 1.22, "neighbours_A": {"Rh": [2.45, 2.49, 2.51, 2.52, 2.62, 2.65, 2.75, 2.77, 2.83]}, "next_atom_beyond_those_A": 3.11, "Voronoi_volume_A3": 14.4, "from_the_nearest_Rh_site_A": 1.46}, "Mg_to_that_A": 4.3, "host_atoms_well_off_their_sites": 4, "over_the_lowest_form_eV": {"r²SCAN": 0.55}}], "main_hops": [{"hop": 1, "between_forms": ["F", "D"], "atoms_that_move_A": [["Rh", 1.62], ["Rh", 1.62], ["Mg", 1.46], ["Rh", 1.45], ["Rh", 1.23], ["Rh", 1.18], ["Rh", 1.16]], "Mg_at_the_top": {"height_A": 1.77, "neighbours_A": {"Rh": [2.53, 2.58, 2.64, 2.67, 2.68, 2.68, 2.72, 2.72, 2.72, 2.79, 2.79]}, "next_atom_beyond_those_A": 3.22, "Voronoi_volume_A3": 14.1, "Bader_charge_e": 1.61}, "top_over_its_two_ends_eV": {"r²SCAN": [0.3, 0.44]}, "top_over_the_lowest_form_eV": {"r²SCAN": 0.85}}, {"hop": 2, "between_forms": ["C", "E"], "atoms_that_move_A": [["Rh", 2.19], ["Mg", 1.74], ["Rh", 1.23], ["Rh", 1.11]], "Mg_at_the_top": {"height_A": 0.27, "neighbours_A": {"Rh": [2.37, 2.49, 2.5, 2.5, 2.57, 2.57, 2.59, 2.8, 2.8, 2.85]}, "next_atom_beyond_those_A": 3.33, "Voronoi_volume_A3": 13.2, "Bader_charge_e": 1.58}, "top_over_its_two_ends_eV": {"r²SCAN": [0.67, 0.46]}, "top_over_the_lowest_form_eV": {"r²SCAN": 0.94}}], "lowest_route_along_[001]": {"hops_in_a_repeat": 4, "repeat_A": {"[001]": 3.8, "[1-30]": 0.0}, "highest_hop": 1, "migration_barrier_eV": {"r²SCAN": 0.85, "PBEsol": 0.93, "RPBE": 0.84}}, "lowest_route_along_[1-30]": {"hops_in_a_repeat": 8, "repeat_A": {"[001]": 0.0, "[1-30]": 6.01}, "highest_hop": 2, "migration_barrier_eV": {"r²SCAN": 0.94, "PBEsol": 0.99, "RPBE": 0.96}}}], "result": {"in the perfect crystal": {"carried_in_r²SCAN_by": "Mg in place of Rh, with one Rh vacancy", "activation_energy_eV": {"r²SCAN": 3.59, "PBEsol": 3.92, "RPBE": 3.31}}, "along [001]": {"carried_in_r²SCAN_by": "Mg as an interstitial, or on a site beside an interstitial Rh atom", "activation_energy_eV": {"r²SCAN": 1.81, "PBEsol": 1.97, "RPBE": 1.71}}, "along [1-30]": {"carried_in_r²SCAN_by": "Mg as an interstitial, or on a site beside an interstitial Rh atom", "activation_energy_eV": {"r²SCAN": 1.9, "PBEsol": 2.03, "RPBE": 1.83}}, "segregation_energy_eV_negative_if_bound": {"r²SCAN": -0.48, "PBEsol": -0.58, "RPBE": -0.5}, "easiest_top_over_the_lowest_state_in_the_perfect_crystal_eV": {"r²SCAN": 1.33, "PBEsol": 1.39, "RPBE": 1.21}, "easiest_direction_less_the_perfect_crystal_eV": {"r²SCAN": -1.78, "PBEsol": -1.95, "RPBE": -1.61}, "agreement": "The methods agree on the sign. In r²SCAN, PBEsol and RPBE the activation energy is lower along the boundary. They span 0.34 eV, or 17% of the largest.", "with_the_segregation_energy_counted": {"about": "That difference plus the segregation energy is the change in the activation energy of the flux of Mg, while it's dilute and in equilibrium with the perfect crystal. A strongly bound one soon fills its sites, and then gains less.", "easiest_direction_less_the_perfect_crystal_eV": {"r²SCAN": -2.26, "PBEsol": -2.53, "RPBE": -2.1}, "agreement": "The methods agree on the sign. In r²SCAN, PBEsol and RPBE that flux has a lower activation energy along the boundary. They span 0.43 eV, or 17% of the largest."}, "log10_rates": {"about": "The common logarithm of (kT/h) exp(−E/kT), per second, with that activation energy as E. The prefactor is assumed, and entropies and correlation are left out, so it may be off by a few powers of ten.", "at_100_C": {"easiest direction": {"r²SCAN": -11.6, "PBEsol": -13.7, "RPBE": -10.2, "spread": 3.5}, "perfect crystal": {"r²SCAN": -35.6, "PBEsol": -40.1, "RPBE": -31.8, "spread": 8.3}}, "at_400_C": {"easiest direction": {"r²SCAN": -0.4, "PBEsol": -1.6, "RPBE": 0.3, "spread": 1.9}, "perfect crystal": {"r²SCAN": -13.7, "PBEsol": -16.2, "RPBE": -11.6, "spread": 4.6}}}}, "structures": {"of": "Mg as an interstitial, or on a site beside an interstitial Rh atom, at the boundary, relaxed in r²SCAN", "cell_A": [[7.6012, 6.0093, 0.0], [-7.6012, 6.0093, 0.0], [0.0, 0.0, 23.541]], "boundary_at_z_A": 11.77, "symbols": "Rh Rh Rh Rh Rh Rh Rh Rh Rh Rh Rh Rh Rh Rh Rh Rh Rh Rh Rh Rh Rh Rh Rh Rh Rh Rh Rh Rh Rh Rh Rh Rh Rh Rh Rh Rh Rh Rh Rh Rh Rh Rh Rh Rh Rh Rh Rh Rh Rh Rh Rh Rh Rh Rh Rh Rh Rh Rh Rh Rh Rh Rh Rh Rh Rh Rh Rh Rh Rh Rh Rh Rh Rh Rh Rh Rh Rh Rh Rh Rh Rh Rh Rh Rh Rh Rh Rh Rh Rh Rh Rh Rh Rh Rh Rh Rh Rh Rh Rh Rh Rh Rh Rh Rh Rh Rh Rh Rh Rh Rh Rh Rh Rh Rh Rh Rh Rh Rh Rh Rh Rh Rh Rh Rh Rh Rh Rh Rh Rh Rh Rh Rh Rh Rh Rh Rh Rh Rh Rh Rh Rh Rh Rh Rh Rh Rh Rh Rh Rh Rh Rh Rh Mg", "lowest_form_A": [[-1.9, 8.8, 0.58], [-3.8, 6.89, 0.99], [-1.9, 11.11, 1.77], [-1.9, 8.11, 21.77], [-3.8, 9.9, 22.55], [-1.9, 11.8, 22.96], [1.9, 2.79, 0.58], [0.0, 0.88, 0.99], [1.9, 5.11, 1.77], [1.9, 2.1, 21.77], [0.0, 3.89, 22.55], [1.9, 5.79, 22.96], [1.9, 8.8, 0.58], [0.0, 6.89, 0.99], [1.9, 11.11, 1.77], [1.9, 8.11, 21.77], [0.0, 9.9, 22.55], [1.9, 11.8, 22.96], [5.7, 8.8, 0.58], [3.8, 6.89, 0.99], [5.7, 11.11, 1.77], [5.7, 8.11, 21.77], [3.8, 9.9, 22.55], [5.7, 11.8, 22.96], [-3.8, 9.31, 2.26], [-1.9, 7.51, 2.84], [-3.81, 11.71, 3.47], [-1.9, 9.9, 4.09], [-3.79, 8.1, 4.67], [-1.9, 6.31, 5.26], [-3.81, 10.51, 5.84], [-1.9, 8.7, 6.5], [-3.78, 6.9, 7.1], [-5.62, 7.46, 8.93], [-1.9, 11.08, 7.63], [-3.83, 11.81, 9.33], [-3.28, 9.74, 10.59], [-3.81, 7.5, 11.71], [-1.9, 5.86, 11.24], [-1.9, 9.24, 12.55], [-3.8, 11.15, 12.86], [-1.9, 6.88, 13.56], [-3.84, 8.73, 14.13], [-1.9, 10.53, 14.74], [-3.81, 6.31, 15.29], [-1.9, 8.12, 15.92], [-3.81, 9.92, 16.51], [-1.9, 11.71, 17.09], [-3.81, 7.51, 17.68], [-1.9, 9.32, 18.31], [-3.8, 11.12, 18.89], [-1.9, 6.89, 19.44], [-3.8, 8.7, 20.07], [-1.9, 10.52, 20.7], [-3.8, 6.3, 21.28], [0.0, 3.3, 2.24], [1.91, 1.5, 2.84], [-0.01, 5.69, 3.47], [1.9, 3.88, 4.09], [0.01, 2.1, 4.64], [1.91, 0.3, 5.23], [-0.02, 4.5, 5.86], [1.89, 2.68, 6.47], [0.02, 0.89, 7.01], [1.85, 5.12, 7.6], [0.0, 3.26, 8.23], [0.03, -0.21, 9.34], [-0.0, 5.65, 9.5], [1.82, 3.84, 9.95], [-0.0, 2.05, 10.76], [1.77, 0.04, 11.2], [1.88, 3.25, 12.36], [0.02, 5.07, 12.86], [1.88, 0.91, 13.54], [-0.0, 2.69, 14.06], [1.9, 4.51, 14.68], [-0.01, 0.3, 15.29], [1.88, 2.11, 15.92], [-0.01, 3.91, 16.48], [1.91, 5.7, 17.07], [-0.01, 1.5, 17.68], [1.9, 3.31, 18.3], [-0.0, 5.1, 18.87], [1.9, 0.88, 19.45], [-0.0, 2.7, 20.07], [1.9, 4.51, 20.7], [0.0, 0.3, 21.29], [-0.0, 9.31, 2.26], [1.9, 7.51, 2.84], [0.01, 11.71, 3.47], [1.9, 9.89, 4.09], [-0.01, 8.1, 4.68], [1.89, 6.31, 5.23], [0.0, 10.51, 5.84], [1.9, 8.69, 6.47], [-0.03, 6.91, 7.11], [1.94, 11.13, 7.6], [0.04, 9.33, 8.17], [1.81, 7.46, 8.93], [-0.52, 9.73, 10.59], [1.98, 9.85, 9.95], [0.0, 7.5, 11.71], [2.03, 6.06, 11.19], [1.91, 9.26, 12.35], [-0.02, 11.15, 12.86], [1.91, 6.92, 13.54], [0.04, 8.73, 14.13], [1.89, 10.52, 14.68], [0.0, 6.31, 15.29], [1.92, 8.12, 15.92], [0.0, 9.92, 16.51], [1.89, 11.71, 17.07], [0.0, 7.51, 17.68], [1.9, 9.32, 18.3], [-0.0, 11.12, 18.89], [1.9, 6.89, 19.45], [-0.0, 8.7, 20.07], [1.9, 10.52, 20.7], [0.0, 6.3, 21.28], [3.8, 9.31, 2.24], [5.7, 7.51, 2.84], [3.81, 11.7, 3.47], [5.7, 9.9, 4.09], [3.79, 8.11, 4.64], [5.7, 6.32, 5.24], [3.81, 10.51, 5.86], [5.7, 8.69, 6.46], [3.78, 6.9, 7.01], [5.7, 11.13, 7.67], [3.8, 9.26, 8.23], [5.7, 7.44, 8.84], [3.8, 11.66, 9.5], [5.7, 9.78, 9.91], [3.8, 8.06, 10.77], [5.7, 6.0, 11.12], [5.7, 9.23, 12.34], [3.77, 11.08, 12.85], [5.7, 6.92, 13.5], [3.8, 8.7, 14.06], [5.7, 10.5, 14.66], [3.8, 6.32, 15.29], [5.7, 8.11, 15.88], [3.8, 9.91, 16.48], [5.7, 11.71, 17.05], [3.8, 7.51, 17.68], [5.7, 9.32, 18.29], [3.8, 11.11, 18.87], [5.7, 6.9, 19.46], [3.8, 8.7, 20.08], [5.7, 10.52, 20.7], [3.8, 6.31, 21.29], [-3.84, 9.33, 8.17], [-1.9, 7.7, 9.23]], "top_of_the_easiest_route_A": [[-1.9, 8.8, 0.58], [-3.8, 6.89, 0.99], [-1.9, 11.11, 1.77], [-1.9, 8.11, 21.77], [-3.8, 9.9, 22.55], [-1.9, 11.8, 22.96], [1.9, 2.79, 0.58], [0.0, 0.88, 0.99], [1.9, 5.11, 1.77], [1.9, 2.1, 21.77], [0.0, 3.89, 22.55], [1.9, 5.79, 22.96], [1.9, 8.8, 0.58], [0.0, 6.89, 0.99], [1.9, 11.11, 1.77], [1.9, 8.11, 21.77], [0.0, 9.9, 22.55], [1.9, 11.8, 22.96], [5.7, 8.8, 0.58], [3.8, 6.89, 0.99], [5.7, 11.11, 1.77], [5.7, 8.11, 21.77], [3.8, 9.9, 22.55], [5.7, 11.8, 22.96], [-3.8, 9.31, 2.25], [-1.89, 7.51, 2.84], [-3.8, 11.7, 3.47], [-1.9, 9.89, 4.1], [-3.78, 8.09, 4.67], [-1.89, 6.3, 5.25], [-3.8, 10.5, 5.85], [-1.88, 8.68, 6.51], [-3.78, 6.88, 7.06], [-1.9, 11.06, 7.66], [-3.84, 9.26, 8.14], [-1.87, 7.49, 9.01], [-0.16, 9.8, 10.81], [-3.86, 7.86, 11.11], [-2.51, 9.82, 10.14], [-1.97, 9.29, 12.48], [-3.8, 11.15, 12.86], [-1.98, 5.98, 11.2], [-3.86, 8.77, 14.11], [-1.92, 10.53, 14.71], [-3.83, 6.33, 15.28], [-1.91, 8.14, 15.92], [-3.82, 9.93, 16.49], [-1.9, 11.73, 17.08], [-3.81, 7.52, 17.67], [-1.91, 9.33, 18.31], [-3.81, 11.12, 18.87], [-1.91, 6.9, 19.44], [-3.8, 8.71, 20.07], [-1.9, 10.52, 20.69], [-3.8, 6.31, 21.28], [0.0, 3.3, 2.24], [1.91, 1.5, 2.84], [0.0, 5.69, 3.47], [1.9, 3.88, 4.09], [0.0, 2.09, 4.63], [1.92, 0.29, 5.24], [0.0, 4.49, 5.86], [1.88, 2.66, 6.45], [0.0, 0.89, 7.0], [1.88, 5.09, 7.63], [0.02, 3.26, 8.26], [1.95, 1.46, 8.91], [0.03, 5.65, 9.53], [1.96, 3.82, 9.96], [0.02, 2.08, 10.77], [1.81, 0.07, 11.18], [1.87, 3.25, 12.36], [-0.0, 5.07, 12.8], [1.91, 0.92, 13.54], [-0.01, 2.7, 14.06], [1.86, 4.53, 14.66], [-0.0, 0.32, 15.31], [1.88, 2.13, 15.91], [-0.02, 3.92, 16.48], [1.9, 5.71, 17.08], [-0.01, 1.52, 17.7], [1.89, 3.32, 18.3], [-0.01, 5.11, 18.87], [1.9, 0.9, 19.45], [-0.0, 2.7, 20.08], [1.9, 4.51, 20.7], [-0.0, 0.3, 21.29], [0.0, 9.3, 2.26], [1.9, 7.51, 2.84], [0.0, 11.7, 3.47], [1.91, 9.89, 4.1], [0.0, 8.09, 4.68], [1.89, 6.3, 5.25], [0.0, 10.5, 5.86], [1.89, 8.69, 6.49], [-0.0, 6.9, 7.12], [1.91, 11.1, 7.61], [0.01, 9.3, 8.26], [1.87, 7.47, 8.93], [0.01, 11.83, 9.35], [2.14, 9.85, 9.94], [0.02, 7.47, 11.63], [2.05, 6.05, 11.2], [1.93, 9.27, 12.35], [-0.02, 11.23, 12.91], [1.87, 6.94, 13.52], [-0.0, 8.76, 14.09], [1.91, 10.54, 14.68], [0.0, 6.32, 15.27], [1.89, 8.14, 15.9], [-0.01, 9.93, 16.5], [1.88, 11.72, 17.08], [-0.01, 7.52, 17.66], [1.9, 9.32, 18.29], [-0.0, 11.13, 18.88], [1.89, 6.9, 19.45], [-0.0, 8.71, 20.07], [1.9, 10.52, 20.7], [-0.0, 6.31, 21.28], [3.8, 9.31, 2.25], [5.7, 7.5, 2.84], [3.81, 11.7, 3.47], [5.7, 9.89, 4.08], [3.79, 8.1, 4.67], [5.7, 6.3, 5.25], [3.82, 10.5, 5.86], [5.73, 8.69, 6.45], [3.79, 6.89, 7.03], [5.73, 11.11, 7.66], [3.84, 9.26, 8.2], [5.71, 7.46, 8.85], [3.81, 11.69, 9.44], [5.71, 9.81, 9.94], [3.83, 8.06, 10.78], [5.71, 6.15, 11.15], [5.69, 9.24, 12.35], [3.77, 11.11, 12.82], [5.69, 6.93, 13.54], [3.8, 8.73, 14.07], [5.7, 10.5, 14.65], [3.78, 6.34, 15.28], [5.7, 8.12, 15.9], [3.8, 9.93, 16.47], [5.69, 11.73, 17.03], [3.79, 7.52, 17.68], [5.69, 9.33, 18.29], [3.79, 11.12, 18.86], [5.69, 6.91, 19.45], [3.8, 8.71, 20.07], [5.7, 10.52, 20.7], [3.8, 6.31, 21.29], [-3.82, 11.77, 9.39], [-1.94, 6.93, 13.54]]}, "notes_on_the_results": {"doubts": ["For Mg as an interstitial, or on a site beside an interstitial Rh atom, at the boundary: in this narrow cell it can travel through its periodic image, by a closed row of displaced atoms or by leaving a part of itself behind, which is no lone defect's route. Such forms, and the hops whose proposed paths do so, were set aside. ", "For Mg as an interstitial, or on a site beside an interstitial Rh atom, at the boundary: its highest hop along [001] moves 7 atoms at once, by 9.7 Å in all, in a cell only 9.7 Å wide, so its barrier may depend on that width."]}, "run_times": ["search for forms and paths on the learned potential PET-MAD, 32 runs (107 to 153 atoms): 2 to 2,742 s each on 8 vCPUs (AMD EPYC, AMD EPYC 9755, Intel Xeon).", "search for forms and paths on the learned potential PET-MAD, 4 runs (151 to 153 atoms): 56 to 5,135 s each on 16 vCPUs (AMD EPYC 9755, Intel Xeon).", "force constants on the learned potential PET-MAD, from which DFT's optimiser starts, 26 runs (151 to 153 atoms): 45 to 354 s each on 8 vCPUs (AMD EPYC, AMD EPYC 9755, Intel Xeon).", "r²SCAN relaxations of forms, paths and saddles in the DFT code, 36 runs (151 to 153 atoms): 11 to 344 s each on one H100.", "r²SCAN single point, with a search for lower electronic states, in the DFT code, 26 runs (107 to 153 atoms): 33 to 57 s each on one H100.", "PBEsol stresses of the perfect crystal, for its lattice, in the DFT code (1 atoms): 6 s on 16 vCPUs (AMD EPYC).", "PBEsol single point, with a search for lower electronic states, in the DFT code, 10 runs (151 to 153 atoms): 24 to 33 s each on one H100.", "RPBE stresses of the perfect crystal, for its lattice, in the DFT code (1 atoms): 5 s on 16 vCPUs (AMD EPYC).", "RPBE single point, with a search for lower electronic states, in the DFT code, 10 runs (151 to 153 atoms): 26 to 36 s each on one H100.", "r²SCAN single point, with a search for lower electronic states, in the DFT code, 2 runs (108 to 152 atoms): 39 to 40 s each on one H200.", "PBEsol single point, with a search for lower electronic states, in the DFT code (152 atoms): 24 s on one H200.", "RPBE single point, with a search for lower electronic states, in the DFT code (152 atoms): 23 s on one H200.", "r²SCAN relaxations of forms, paths and saddles in the DFT code, 8 runs (107 to 108 atoms): 243 to 603 s each on 8 vCPUs (AMD EPYC, AMD EPYC 9755, Intel Xeon, Intel Xeon 6975P-C).", "PBEsol single point, with a search for lower electronic states, in the DFT code, 5 runs (107 to 108 atoms): 139 to 614 s each on 8 vCPUs (AMD EPYC, AMD EPYC 9755, Intel Xeon Platinum 8488C).", "RPBE single point, with a search for lower electronic states, in the DFT code, 5 runs (107 to 108 atoms): 259 to 906 s each on 8 vCPUs (AMD EPYC, AMD EPYC 9755, Intel Xeon, Intel Xeon 6975P-C)."]}